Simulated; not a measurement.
{"formula": "CaO", "space_group": "Fm-3m", "property": "self-trapping of a carrier as a small polaron", "of": {"carrier": "electron"}, "method": {"name": "r²SCAN supercell at one k-point, searched from several distortions in PBEsol, with the carrier's self-interaction avoided by taking its energy from an orbital of the distorted, neutral cell and its forces from a run with a twentieth of it", "program": "VASP 6.6.1, with our DFT code for the permittivities", "known_error": "In 34 cases in oxides and halides, of which only three were free holes, it agreed with measurement on whether a carrier traps itself."}, "notes": ["A starting distortion around a single atom was calculated for Ca, and for no other element.", "The remaining notes are on the crystal's structure and ground state.", "The gap in r²SCAN is typically 20 to 30% too narrow, by our tests."], "structure": {"cell": {"a": 4.795}, "sites": [["Ca", "4a", 0, 0, 0], ["O", "4b", 0.5, 0.5, 0.5]], "relaxed_in": "r²SCAN", "starting_structure": "a measured one from the Crystallography Open Database"}, "values": {"trapping_energy_eV": 0.0}, "ground_state": {"method": "r²SCAN", "program": "our DFT code", "energy_above_hull_meV_per_atom": 0, "magnetic_order": "none"}, "notes_on_the_results": {"notes": ["The supercell has 54 atoms, and its images lie 10.2 Å apart. In that cell, at one mean-value k-point, away from Γ, VASP relaxed two starting distortions with PBEsol, in which none bound the electron, and then the likeliest of them with r²SCAN. In r²SCAN, at that k-point, the undistorted cell's lowest empty orbital is 95% on Ca and 5% on O, counting only what lies within spheres about the atoms, which would miss much of it if it is s-like.", "No self-trapped electron was found. From the likeliest starting structure it spread too far to count as localised in both functionals, even when the forces that it exerts on the atoms were artificially increased. So the trapping energy is given as 0. A large polaron, wider than the cell, isn't ruled out."]}, "run_times": {"this_property": ["Our DFT code, r²SCAN single point (2 atoms, 7×7×7 k-mesh): 4 s on 4 vCPUs (Intel Xeon).", "Our DFT code, r²SCAN DFPT Γ-point phonons, permittivity and Born charges with their ground state (2 atoms, 7×7×7 k-mesh, 7×7×7 k-mesh for the density and further k-points of its own for the field's response): 7 s on 4 vCPUs (Intel Xeon).", "pydefect, finite-size charge corrections: 2 s on 4 vCPUs (Intel Xeon)."]}}